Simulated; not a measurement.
{"formula": "RhPtP", "space_group": "Pcca", "property": "optical response and colour of a metal", "method": {"name": "r²SCAN", "program": "dft", "known_error": "In our tests on 21 metals, its reflectance near 633 nm missed the measured one by 4 percentage points in the median, but by 19 to 28 in copper, TiN and AuAl₂, and in an earlier test by 38 in VN."}, "notes": ["The spectrum is that of independent particles, without local fields or spin–orbit coupling. The free electrons' damping isn't calculated, but taken as 0.1 eV. The transitions between bands are smeared by 0.1 eV, and their lifetimes, which would smooth peaks and dips, are left out.", "A reflectance is a flat surface's at normal incidence, and the colour is that of its mirror reflection in daylight. They and ε are means over polarisations. The film is free-standing and has that mean ε, and the sunlight is AM1.5G. The sphere is far smaller than the wavelength, and a value for a range is a mean over photon energy.", "The lowest plasmon is taken as the first energy at which ε₁ rises through zero with an ε₂ under 2, or under 5 if that zero is sharp. The strongest peak of energy loss can lie far higher. Over 8 eV ε₁ often grazes zero, so the plasmon can be many eV wide, and another zero could have counted. Its energy hasn't been tested against measurement."], "values": {"unscreened_plasma_energy_of_free_electrons_eV": 4.74, "least_unscreened_plasma_energy_over_polarisations_eV": 4.31, "polarisation_of_plasmon_and_onset": "along a", "lowest_plasmon_eV": 21.57, "interband_onset_eV": null, "reflectance_percent": {"450 nm": 48, "550 nm": 50, "633 nm": 53, "650 nm": 53}, "permittivity_at_633_nm": {"ε1": 0.1, "ε2": 18}, "interband_ε2": {"0.5 eV": 32, "0.75 eV": 25, "1 eV": 26, "1.25 eV": 25, "1.5 eV": 22, "2 eV": 17, "3 eV": 9.8, "5 eV": 11}, "colour_CIELAB": {"L*": 76, "a*": 1, "b*": 3, "C*": 3}, "sunlight_absorbed_by_an_opaque_piece_percent": 44, "daylight_through_a_10_nm_film_percent": 27, "width_of_hyperbolic_range_eV": 0.0, "absorption_of_a_small_sphere_in_water_um2_per_um3": {"400 to 700 nm": 18, "700 to 1350 nm": 5.5}, "mean_interband_ε2_from_800_to_2500_nm": 25}, "structure": {"cell": {"a": 5.725, "b": 5.54, "c": 5.554}, "sites": [["Rh", "4d", 0.25, 0, 0.0016], ["Pt", "4e", 0.25, 0.5, 0.4765], ["P", "4c", 0, 0.2298, 0.25]], "relaxed_in": "r²SCAN", "starting_structure": "a calculated one from the Alexandria database"}, "ground_state": {"method": "r²SCAN", "program": "dft", "energy_above_hull_meV_per_atom": 72, "magnetic_order": "none"}, "notes_on_the_results": {"notes": ["The free electrons' plasma energy is 4.74 eV (5.5 along a, 4.3 along b and 4.3 along c). The plasmon is given for light polarised along a, where the crystal conducts best. That polarisation's ε₁ first rises through zero at 3.03 eV, but with an ε₂ of 8.0 that is too damped to count as a plasmon. The lowest zero that is sharp, or has little loss, is the plasmon at 21.57 eV.", "Up to 8 eV, the mean ε₂ of the transitions between bands has a local peak of 12 at 4.0 eV. For light polarised along a, the ε₂ of the transitions between bands is already over 1 at 0.3 eV, the lowest energy that is looked at, so no onset is given. A clear window, in which it stays under 1 just above the plasmon, is looked for only where the plasmon lies under 5 eV.", "At 633 nm, by axis, ε is −5.1 + 15i along a, 2.4 + 18i along b and 3.0 + 20i along c. Depending on the polarisation, it reflects 57% along a, 50% along b and 51% along c, a contrast of 7 points.", "Between 0.5 and 5 eV, a small sphere of it in water absorbs with its most prominent peak at 3.08 eV, where its cross-section for each volume is 31 μm² per μm³ and ε is 0.42 + 7.7i for the polarisation that absorbs most. By 5 eV that cross-section has risen further, to 37. The sphere's plasmon needs ε₁ near −3.5 and a small ε₂.", "From 0.87 eV to 2.83 eV, ε₁ is negative for one polarisation and positive for another, and that is the widest of several such stretches. But to count as hyperbolic it has to be larger in size than ε₂ in both, and no such range is 0.05 eV wide. Within that stretch it comes nearest at 1.08 eV, where ε is −23 + 30i along a, 6.6 + 26i along b and 5.7 + 27i along c."]}, "run_times": {"this_property": ["r²SCAN single point with independent-particle optics (12 atoms, 320 k-points, 80-point k-mesh for the optics, 178 bands, k·p interpolation between the k-points): 2.5 min on 4 vCPUs (Intel Xeon)."]}}